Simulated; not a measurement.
{"what": "The passage of one Zn atom through monolayer h-BN with a Stone–Wales defect.", "series": ["Metals through monolayer h-BN with a Stone–Wales defect (the metal changes)", "Zn through openings in monolayer h-BN (the opening changes)", "Zn through sheets with a Stone–Wales defect (the sheet changes)"], "method": "Plane-wave PAW DFT in our DFT code, with a smooth cutoff about 510 eV, Gaussian smearing of 0.01 eV, a dipole correction and a search for lower electronic states at each minimum and top. Structures, and every value that names no other method, are from r²SCAN+rVV10 on Γ alone, at its own lattice constant. The values of HSE06+rVV10, rev-vdW-DF2, RPBE are single points at those structures, and not their own minima or saddles. HSE06's rVV10 has our DFT code's own fitted damping. RPBE has no dispersion. The periodic cell is neutral, with one guest, and the sheet free-standing, with no substrate, metal film or field. Energies are static, with no zero-point or thermal terms, and with collinear spin and no spin–orbit coupling.", "search": "The learned potential PET-MAD-S 1.6 proposed the structures: it dropped the atom on up to ten spots of each face (or of one, where they're alike) and put it at 16 random places in the sheet, all within 2.5 Å of the defect's middle, and relaxed 11 ways through, of which 1 had its minima relaxed in DFT. The minima and tops given here were then relaxed in r²SCAN+rVV10, with every atom free and the cell fixed, the tops by a climbing elastic band. The atom was also dropped into the widest channel in r²SCAN+rVV10 itself. The path is the lowest over all those hops, which may be joined through copies by symmetry. Hops that looked far lower than the highest weren't climbed. No path was tried on which the atom stays behind in place of one of the sheet's, so a lower route may exist.", "lab_check": "The barriers are unchecked, as we found no measured one for a metal's passage through a known opening. Against related measurements, mostly on supported sheets or bulk crystals, r²SCAN+rVV10 missed two of our marks. Taking a top under the free atom's energy plus 0.3 eV as passable, it gave 4 of 5 reported outcomes (3 of them inferred with DFT's help), but not the only one that was blocked, Au at bilayer silica. For K on graphene it gave a binding 46% (0.46 eV) stronger, and a height just over 7% lower, than those on graphite, against marks of 25% and 7%. It met our marks on 6 bond lengths in graphene's holes (1.2% off on average; 4 are EXAFS fits of N-doped carbon powders) and on adatoms' sites and magnetism (5 of 6 right, but not Co's site).", "known_errors": "The search can miss a lower path or minimum. A second one, with other random starts and twice the effort, moved 5 of 58 random cases' barriers by over 0.1 eV: one down by 0.4 eV (53%), and four up by 8 to 14%. Another learned potential led DFT to a barrier over 0.1 eV lower in 2 of 27 (by 4 to 5%), and to such a deeper minimum in 1 of 28 (by 7% of its binding). Cells about twice as large moved 10 barriers by 0.05 eV on average (1.5% of their mean, but 45% of the smallest), and their binding energies by up to 7%, though the cases that depend most on the k-mesh weren't among them. In 4 cases VASP, on the same structures, differed by up to 0.02 eV in the barrier (at most 8%) and up to 0.13 eV in the binding energy (29% of that one).", "definitions": "A minimum counts if the guest has pulled none of the sheet's atoms from its place and lies within 3.3 Å of the defect's axis, or else only where no other was found. A landing is the lowest such one that an atom dropped from that side relaxed into, which can lie within the sheet, or at which the proposed paths stopped at over 0.5 Å from the middle on that side, if the way from there has the same top. A barrier is the path's top over that landing, so it leaves out the energy to get away again afterwards. The binding energy is the free atom's and the empty sheet's, less that of the deepest minimum that counts, which needn't lie on the path. A height is over the sheet's middle plane, as that lies about the atom. The solid metal is hcp Zn.", "empty_sheet": {"cell": "B36N36", "unstrained_lattice_constant_A": 2.499, "faces_are_alike": false, "widest_straight_channel_radius_to_the_nuclei_A": 1.52, "buckling_A": 1.64, "cell_moment_muB": {"r²SCAN+rVV10": 0.0, "HSE06+rVV10": 0.0, "rev-vdW-DF2": 0.0, "RPBE": 0.0}, "highest_filled_and_lowest_empty_level_from_the_upper_vacuum_eV": {"r²SCAN+rVV10": [-5.66, -1.74], "HSE06+rVV10": [-6.22, -1.52]}, "about": "This is the lowest form that was found from starts near the plain cut. One whose atoms have hopped to other sites could be lower.", "largest_move_as_the_opening_relaxed_A": 0.89}, "free_atom_moment_muB": {"r²SCAN+rVV10": 0.0, "HSE06+rVV10": 0.0, "rev-vdW-DF2": 0.0, "RPBE": 0.0}, "outcome": "In the atom's deepest minimum the rotated bond has turned back, so the defect is gone, which gains the sheet alone 7.2 eV in r²SCAN+rVV10. The lowest path that was found goes by way of that healed sheet, so its top is no barrier for passing through the defect, and neither that nor a binding energy is given.", "landing_from_above": {"height_A": 3.24, "nearest_neighbours_A": {"B": [3.48, 3.57, 3.62], "N": [3.5, 3.55]}, "guest_hirshfeld_moment_muB": 0.0, "guest_bader_charge_e": 0.02, "sheet_bonds_opened": ["B–B from 1.69 to 2.50 Å", "N–N from 1.45 to 2.50 Å"], "sheet_bonds_made": ["B–N from 2.47 to 1.44 Å", "B–N from 2.64 to 1.44 Å"], "largest_move_of_a_sheet_atom_A": 1.05, "cell_moment_muB": {"r²SCAN+rVV10": 0.0, "HSE06+rVV10": 0.0, "rev-vdW-DF2": 0.0, "RPBE": 0.0}, "highest_filled_and_lowest_empty_level_from_the_upper_vacuum_eV": {"r²SCAN+rVV10": [-6.07, -1.06], "HSE06+rVV10": [-6.16, -1.05]}}, "landing_from_below": {"height_A": -0.64, "nearest_neighbours_A": {"N": [1.81, 1.83, 2.03], "B": [2.13]}, "guest_hirshfeld_moment_muB": 0.0, "guest_bader_charge_e": 1.11, "sheet_bonds_opened": ["B–N from 1.46 to 3.17 Å", "N–N from 1.45 to 3.05 Å"], "largest_move_of_a_sheet_atom_A": 2.49, "cell_moment_muB": {"r²SCAN+rVV10": 0.0, "HSE06+rVV10": 0.0, "rev-vdW-DF2": 0.0, "RPBE": 0.0}, "highest_filled_and_lowest_empty_level_from_the_upper_vacuum_eV": {"r²SCAN+rVV10": [-5.81, -3.41], "HSE06+rVV10": [-6.41, -3.16]}}, "top_of_the_path": {"height_A": 1.34, "nearest_neighbours_A": {"N": [1.83, 1.97], "B": [2.07]}, "guest_hirshfeld_moment_muB": 0.0, "guest_bader_charge_e": 1.01, "sheet_bonds_opened": ["B–N from 1.46 to 1.96 Å", "N–N from 1.45 to 3.16 Å"], "largest_move_of_a_sheet_atom_A": 1.64, "cell_moment_muB": {"r²SCAN+rVV10": 0.0, "HSE06+rVV10": 0.0, "rev-vdW-DF2": 0.0, "RPBE": 0.0}, "highest_filled_and_lowest_empty_level_from_the_upper_vacuum_eV": {"r²SCAN+rVV10": [-5.49, -3.47], "HSE06+rVV10": [-6.07, -3.24]}, "energy_of_bending_the_sheet_alone_eV": 3.99}, "path": {"about": "From above to below, in r²SCAN+rVV10. Energies count from the landing from above, and the images' include the smearing's entropy.", "steps": [{"minimum_eV": 0.0, "height_A": 3.24, "nearest_neighbours_A": {"B": [3.48, 3.57, 3.62], "N": [3.5, 3.55]}}, {"hop": "climbed", "top_eV": 8.11, "images_height_A": [3.24, 3.21, 2.41, 1.75, 1.34, 0.7, -0.2, -0.51, -0.64], "images_eV": [0.0, 0.02, 0.69, 6.06, 8.11, 7.63, 7.16, 6.9, 6.81], "images_cell_moment_muB": [0, 0, 0, 0, 0, 0, 0, 0, 0]}, {"minimum_eV": 6.81, "height_A": -0.64, "nearest_neighbours_A": {"N": [1.81, 1.83, 2.03], "B": [2.13]}}], "crosses_this_far_from_the_axis_A": 0.7}, "structures": {"about": "Cartesian positions in Å, from r²SCAN+rVV10, of the guest and of 24 of the sheet's atoms about its way.", "cell": [[14.996, 0.0, 0.0], [-7.498, 12.987, 0.0], [0.0, 0.0, 14.0]], "empty": ["B -0.38 -0.44 -0.41", "N 0.29 0.62 0.12", "B -1.72 2.45 0.18", "N -0.36 1.90 0.38", "N -1.79 3.93 0.28", "B 0.43 -1.92 -0.59", "N 1.75 -2.51 -0.36", "B 1.76 0.66 0.34", "N 2.94 -0.26 0.14", "B 0.75 2.72 0.72", "N 1.98 1.99 0.79", "N 0.67 4.13 0.76", "B 2.96 -1.73 -0.09", "B 4.28 0.40 0.23", "B 3.22 2.64 0.67", "N -4.33 -0.40 -0.32", "B -4.41 -1.85 -0.41", "N -3.21 -2.63 -0.62", "B -3.01 0.27 -0.32", "N -1.82 -0.55 -0.58", "N -2.97 1.72 -0.06", "B -0.67 -4.13 -0.63", "B -1.95 -1.98 -0.74", "N -0.71 -2.74 -0.86"], "landing_from_above": ["Zn 0.57 1.28 3.21", "B -0.63 0.36 -0.02", "N 0.62 -0.36 -0.03", "B -1.88 2.53 -0.02", "N -0.63 1.80 -0.04", "N -1.87 3.97 -0.02", "B 0.62 -1.80 0.00", "N 1.87 -2.53 -0.01", "B 1.88 0.36 -0.04", "N 3.12 -0.36 -0.03", "B 0.62 2.53 -0.04", "N 1.87 1.80 -0.05", "N 0.62 3.97 -0.03", "B 3.12 -1.80 -0.01", "B 4.37 0.36 -0.02", "B 3.12 2.53 -0.03", "N -4.37 -0.36 0.02", "B -4.37 -1.80 0.03", "N -3.12 -2.53 0.03", "B -3.12 0.36 0.01", "N -1.87 -0.36 0.00", "N -3.12 1.80 -0.01", "B -0.62 -3.97 0.02", "B -1.87 -1.80 0.02", "N -0.62 -2.53 0.02"], "landing_from_below": ["Zn -0.63 0.44 -1.42", "B 0.81 -1.01 -2.04", "N 1.26 0.19 -2.12", "B -1.88 2.60 -0.27", "N -0.61 2.07 -0.61", "N -1.90 4.01 0.09", "B 0.55 -2.21 -0.95", "N 1.83 -2.58 -0.41", "B 2.11 0.62 -0.99", "N 3.13 -0.31 -0.50", "B 0.63 2.67 -0.34", "N 1.91 1.93 -0.43", "N 0.62 4.04 0.11", "B 3.08 -1.78 -0.36", "B 4.36 0.39 -0.11", "B 3.12 2.59 0.01", "N -4.42 -0.37 -0.07", "B -4.42 -1.81 0.03", "N -3.18 -2.56 -0.04", "B -3.17 0.32 -0.40", "N -2.08 -0.51 -0.83", "N -3.12 1.80 -0.28", "B -0.69 -4.02 0.01", "B -1.99 -1.89 -0.50", "N -0.72 -2.67 -0.51"], "top_of_the_path": ["Zn -0.58 0.18 1.06", "B 0.07 -0.40 -0.81", "N 0.80 0.50 -1.43", "B -1.84 2.56 0.47", "N -0.61 2.00 0.97", "N -1.88 3.99 0.27", "B 0.52 -1.91 -0.18", "N 1.81 -2.51 -0.14", "B 1.91 0.61 -0.49", "N 3.07 -0.30 -0.33", "B 0.62 2.59 0.55", "N 1.87 1.83 0.32", "N 0.62 4.02 0.34", "B 3.06 -1.75 -0.25", "B 4.34 0.38 -0.12", "B 3.12 2.54 0.26", "N -4.34 -0.37 -0.17", "B -4.39 -1.82 -0.17", "N -3.16 -2.58 -0.14", "B -3.06 0.34 -0.14", "N -1.83 -0.46 -0.32", "N -3.06 1.77 0.16", "B -0.66 -4.07 -0.01", "B -1.92 -1.89 -0.19", "N -0.69 -2.65 -0.07"]}, "run_times": ["relaxation with r²SCAN+rVV10 in our DFT code (2 atoms): 4 s on 8 vCPUs (AMD EPYC).", "starting structures, relaxed by the learned potential PET-MAD-S 1.6 (72 atoms): 128 s on 4 vCPUs (AMD EPYC).", "r²SCAN+rVV10 relaxations in our DFT code, with searches for lower electronic states, 17 runs (72 to 73 atoms): 30 to 252 s each on 16 vCPUs (AMD EPYC, Intel Xeon).", "a search for resting places and paths, by the learned potential PET-MAD-S 1.6 (73 atoms): 1,704 s on 8 vCPUs (AMD EPYC).", "r²SCAN+rVV10 climbing elastic band in our DFT code, with a search for lower electronic states at its top, 3 runs (73 atoms): 273 to 378 s each on 16 vCPUs (AMD EPYC, Intel Xeon).", "single points in our DFT code, with searches for lower electronic states, by r²SCAN+rVV10, rev-vdW-DF2, RPBE, 5 runs (1 to 73 atoms): 21 to 505 s each on 16 vCPUs (AMD EPYC, Intel Xeon).", "HSE06+rVV10 single point in our DFT code, started from r²SCAN+rVV10's, with searches for lower electronic states, 3 runs (73 atoms): 18 to 23 s each on one H100.", "single points in our DFT code, with searches for lower electronic states, by r²SCAN+rVV10 (72 atoms): 110 s on 16 vCPUs (Intel Xeon).", "HSE06+rVV10 single point in our DFT code, started from r²SCAN+rVV10's, with searches for lower electronic states, 2 runs (1 to 72 atoms): 19 s each on one H200.", "r²SCAN+rVV10 relaxation of the solid metal in our DFT code (2 atoms): 8 s on 8 vCPUs (AMD EPYC)."]}